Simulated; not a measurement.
{"formula": "KSnPS4", "space_group": "P2_1/c", "property": "point defect", "of": {"defect": "V on Sn's site"}, "method": {"name": "r²SCAN supercell at one k-point, searched from several starting structures in PBEsol, corrected for its size, and set against HSE06's band edges", "program": "VASP 6.6.1, with our DFT code for the band edges and the permittivity, and pydefect 0.10.1 for the correction", "known_error": "Twenty-nine levels of Ti to Cu, nearly all in tetrahedral semiconductors, were 0.2 eV from measured ones on average, but both in gaps of over 3.5 eV were 0.8 too high; formation energies were 0.5 eV off for Schottky and Frenkel pairs, nearly all in halides, and a like calculation of neutral oxygen vacancies was 0.8 eV off."}, "notes": ["Charges from +3 to −3 were calculated, in a supercell of 56 atoms whose images lie 11.1 Å apart. There, at one mean-value k-point, away from Γ, VASP relaxed 38 defect structures with PBEsol, and then, with r²SCAN, the best at each charge that the defect held. A relaxation stops, often at its first step in the second functional, once it is predicted to gain under 4 meV more in the first or 8 meV in the second, and that gain is counted. One that runs out of steps may have up to 50 meV left. The size correction (after Kumagai and Oba) uses a static permittivity of 7 to 31 by axis.", "The band edges are HSE06's, by our DFT code, 2.6 eV apart. Aligned by the mean electrostatic potential, HSE06's valence-band top lies 0.25 eV below r²SCAN's, and its conduction-band bottom 0.19 eV above r²SCAN's, whose gap is 2.12 eV with the supercell's settings. These values leave out spin–orbit coupling, which narrows the ground state's gap by 0.02 eV. Unless it is said below, a deep level stays put while those edges move, so its depth changes by that edge's shift.", "Only the nearest neighbours are listed, so longer bonds may be left out.", "The remaining notes are on the crystal's structure and ground state.", "The gap in r²SCAN is typically 20 to 30% too narrow, by our tests."], "caution": "Some of these results are doubtful; see the notes after them.", "structure": {"cell": {"a": 6.928, "b": 12.227, "c": 11.417, "beta": 128.96}, "sites": [["K", "4e", 0.1074, 0.1049, 0.3716], ["Sn", "4e", 0.299, 0.6285, 0.6148], ["P", "4e", 0.3437, 0.1621, 0.1336], ["S", "4e", 0.1293, 0.2354, 0.6458], ["S", "4e", 0.127, 0.0833, 0.9276], ["S", "4e", 0.3886, 0.75, 0.8494], ["S", "4e", 0.4911, 0.5466, 0.1963]], "relaxed_in": "r²SCAN", "starting_structure": "a measured one from the Crystallography Open Database"}, "values": {"stable_charges": null, "transition_levels": null, "formation_energy_with_fermi_level_at_valence_band_top_eV": null, "formation_energy_with_fermi_level_in_mid_gap_eV": null}, "ground_state": {"method": "r²SCAN", "program": "our DFT code", "energy_above_hull_meV_per_atom": 0, "magnetic_order": "none"}, "notes_on_the_results": {"notes": ["The defect's levels aren't settled, since at a charge of −2 and −3 the whole cell rearranged. Started from the same rearrangement, the perfect supercell gains nothing that matters in PBEsol, so the rearrangement is the defect's own, and reaches too far for this cell.", "The study goes on without counting those runs of the defect, so none of the numbers below is settled. That leaves no calculated state at a charge of −2 and −3, though one there may be stable. It may lie far lower, so any formation energy below may be far too high, and any charge beyond those that were calculated is a guess. As the Fermi level rises through the gap, the defect's charge goes from +2 to +1, then 0. (+2/+1) lies 0.30 eV above the valence-band top and 2.25 eV below the conduction-band bottom. (+1/0) lies 0.77 eV above the valence-band top and 1.79 eV below the conduction-band bottom.", "At a charge of +2, with one unpaired electron and 83% of the atoms' spin on one V, it has 6 S at 2.37 to 2.48 Å, where Sn had 5 S at 2.72 to 3.08 Å, and lies 0.5 Å off the site, and 2 S atoms have moved 1.2 to 1.4 Å towards the defect's site. At a charge of +1, with two unpaired electrons and 89% of the atoms' spin on one V, it has 5 S at 2.33 to 2.57 Å, where Sn had 5 S at 2.72 to 3.08 Å (of which 1 S is now 3.76 Å away), and lies 0.6 Å off the site, and 3 S atoms have moved 0.8 to 1.0 Å off their sites. At a charge of 0, with three unpaired electrons and 94% of the atoms' spin on one V, it has 6 S at 2.54 to 2.67 Å, where Sn had 5 S at 2.72 to 3.08 Å, and lies 0.7 Å off the site, and one S atom has moved 1.1 Å towards the defect's site.", "Formation energy, not settled: 0.68 eV with the Fermi level in mid-gap (−0.40 eV at the valence-band top and 0.68 eV at the conduction-band bottom), under the conditions of growth that favour the defect most, with chemical potentials, counted from the elements at 0 K, of −2.38 eV for V and −0.54 eV for Sn, in equilibrium with solid K₄P₂S₆ from the Materials Project, solid V₃S₄ from the Materials Project, solid VPS₃ from the Materials Project and solid K₂VP₂S₇ (structure by analogy). Where the energy is below zero, the defect would form until it had moved the Fermi level.", "At a charge of +1 the defect can capture an electron from the conduction-band bottom, which frees 1.79 eV. Its luminescence isn't settled, since its levels aren't, so these numbers are only for information. The atoms then move, by 12.4 amu^½ Å in mass-weighted distance, and give 1.09 eV to phonons, so the emission peaks at 0.70 eV. Of that relaxation, 0.27 eV is the correction for the cell's size, mostly for the ions' polarisation beyond it. The motion and its forces are only those within the cell. By the forces that set off that motion, the phonons' mean energy is 25 meV, and so the Huang–Rhys factor is 44. That makes the band 0.39 eV wide at half its height in the cold, and 0.58 eV at 300 K. The two states' parabolas cross 0.11 eV up, which is the classical barrier to capture without light. Any error in HSE06's gap passes into these energies.", "At a charge of +3, 0, −2 and −3 at least one starting structure didn't settle, or rearranged the whole cell, and is left out. Where V has a partly filled d or f shell, its levels are less sure, since r²SCAN misplaces such a shell.", "These further numbers aren't settled. States at a charge of −2 and −3 aren't counted, since the whole cell rearranged. If they are counted, then by r²SCAN's own states, at +3, +2, +1, 0, −1, −2 and −3, (0/−3) lies 0.35 eV below the conduction-band bottom, and the uncounted state at a charge of −2 misses being stable by 0.21 eV.", "The remaining notes are on the crystal's structure and ground state.", "Its volume ends 8% larger than in the measured structure from which it began, which is beyond the usual error."]}, "run_times": {"this_property": ["Our DFT code, r²SCAN single point (28 atoms, 12 k-points): 18 s on 4 vCPUs (Intel Xeon 6975P-C).", "Our DFT code, HSE06 single point with band energies (28 atoms, 12 k-points, bands at 1 k-point): 3.4 min on 32 vCPUs (Intel Xeon).", "Our DFT code, r²SCAN single point with band energies (28 atoms, 45 k-points, bands at 4 k-points): 25 s on 4 vCPUs (AMD EPYC 9R45).", "Our DFT code, r²SCAN DFPT Γ-point phonons, permittivity and Born charges with their ground state (28 atoms, 24 k-points, further k-points of its own for the field's response): 8 s on one H100 GPU.", "Our DFT code, r²SCAN DFPT Γ-point phonons with their ground state (28 atoms, 84 k-points): 4.1 min on 16 vCPUs (AMD EPYC).", "pydefect, finite-size charge corrections, 39 runs: 2 to 3 s each on 4 vCPUs, summing to 95 s.", "Its runs, timed or not, include those on the perfect crystal, and any on an element, but not those behind its hull of competing phases."]}}